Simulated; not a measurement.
{"pair": "Se–La", "atomic_numbers": [34, 57], "series": ["Short-range repulsion between Se and another atom", "Short-range repulsion between La and another atom"], "about": "The energy of two neutral atoms as they're pushed together, over that of the separate atoms in the same method. It sets how an ion scatters and slows in plasma etching, sputtering and implantation. Each value is that of the lowest electronic state found with the nuclei at rest. A real collision can be too fast to stay in that state, and can eject electrons, and in a solid the neighbours change the last few eV.", "method": "All-electron calculations in PySCF, spin-unrestricted, with scalar relativity (spin-free X2C), Gaussian nuclei, density fitting and no spin–orbit coupling. The basis is Dyall's uncontracted all-electron triple-zeta one, to which we added even-tempered diffuse functions, and d and f functions in its gaps. It has no counterpoise correction. Of the functionals, r²SCAN is the main one, and only ωB97M-V has a term for dispersion.", "search": "At each distance r²SCAN searched the spins and the numbers of filled σ, π, δ and φ orbitals, in the like double-zeta basis, with real orbitals and the symmetry C2v. It moved one electron at a time, tried the neighbouring distances' configurations and orbitals, and tried opposite spins on the two atoms. The other methods ranked up to twelve of its configurations within 2 eV of its lowest, in that basis. Its own lowest few and each of theirs were then run in the triple-zeta basis, where each method gives its lowest. They all start from r²SCAN's orbitals, so they can miss a state that it puts higher or lacks, as where Hartree–Fock would part the two spins further, or slide into another of the same symmetry. No solution's stability was tested, so one may be a saddle point, and too high. For each free atom, up to eight within 2 eV were run in every method. A d-block atom was also run from every high-spin filling of its s and d orbitals, and of their hybrids. Under about 100 eV, Hartree–Fock then made a like search of its own for the pair, and gives the lower of its two results. MP2 and CCSD(T) weren't run on that search's states.", "correlated_methods": "CCSD(T) is unrestricted MP2 in the triple-zeta basis, plus the difference between CCSD(T) and MP2 in the double-zeta one, without its highest empty orbitals. For the pair it's the lowest over the configurations that are lowest in r²SCAN, ωB97M-V or MP2. A run with an amplitude over 0.6 has broken down, and isn't counted, for the pair or for an atom. CCSD(T) also needs the same Hartree–Fock determinant in both bases. So under 100 eV it isn't given where a jump in the difference between their MP2 correlation energies suggests otherwise, as at about 0.2% of points. MP2 and CCSD(T) correlate the outer 27 of the 91 electrons, and are given only at distances where a gap still lies between those and the rest. In MP2 tests of four heavy pairs that freeze shallow shells, that raised the repulsion by up to 4% at 20 to 110 eV, and by up to 16% at a few eV.", "formulas": "ZBL, Kr–C and Molière aren't calculations of this pair. They're the general screened Coulomb formulas that simulators of sputtering and implantation use, with the last two on Firsov's screening length, as in SDTrimSP's manual (Mutzke et al., report IPP 2019-02).", "numerical_checks": "A sample of 89 pairs was searched again, about twice as widely. Atoms with open d shells are the hardest to search, and there is one such atom in 39 of those pairs, and two in 14. Of the sample's 1845 distances, the second search was over 0.05 eV lower at 5 (at worst by 0.08 eV, for Mg–La at 2.2 Å, or 4% of its energy of 2.11 eV), and the first at 4 (at worst by 0.12 eV, for Br–Zr at 2 Å, or 7.1% of its energy of -1.67 eV). At 24 test geometries of 12 pairs, a much finer grid, exact integrals on the same density, and dropping fewer nearly dependent functions each moved r²SCAN's repulsion by at most 0.004 eV, and at most 0.7%.", "lab_check": "This sort of pair hasn't been checked against measurements, which we have only for pairs of noble gases. Pairs of noble gases missed our check against 26 curves of 14 pairs, which were fitted to the scattering of fast beams between 1954 and 1974, and mostly come from one review (Leonas, Sov. Phys. Usp. 15, 266 (1973)). At the middles of those curves, from 0.4 to 78 eV, r²SCAN's closest approach is off by a mean 5.4% (the mark was 5%, the signed mean is +3.7% and the worst 13%), CCSD(T)'s by 5.4% and the ZBL formula's by 9.7%. In its changes between pairs, of a mean 0.61 Å, r²SCAN is off by 21% (the mark was a third), with the right sign in 219 of the 222 over 0.1 Å.", "doubts": ["CCSD(T) puts the free La atom's configuration that is lowest in r²SCAN 0.4 eV over another. So the two methods' curves end in unlike atoms, and r²SCAN's last few eV are less sure, as are the formulas' errors against them.", "Some of these results are doubtful; see the notes after them."], "free_atoms_in_r²SCAN": {"Se": {"spin": 2, "highest_filled_level_eV": -5.98}, "La": {"spin": 3, "highest_filled_level_eV": -2.94, "spin_in_other_methods": {"LDA": 1, "PBE0": 1, "ωB97M-V": 1, "MP2": 1, "CCSD(T)": 1}}}, "energies_eV": [{"distance_Å": 0.3, "r²SCAN": 11101.4, "LDA": 11074.5, "PBE0": 11095.5, "ωB97M-V": 11101.5, "Hartree–Fock": 11116.8, "ZBL": 11643.6, "Kr–C": 10970.2, "Molière": 11699.4}, {"distance_Å": 0.35, "r²SCAN": 7540.7, "LDA": 7518.5, "PBE0": 7537.2, "ωB97M-V": 7542.3, "Hartree–Fock": 7560.0, "ZBL": 7786.5, "Kr–C": 7317.9, "Molière": 8171.0}, {"distance_Å": 0.4, "r²SCAN": 5169.1, "LDA": 5151.1, "PBE0": 5166.6, "ωB97M-V": 5170.6, "Hartree–Fock": 5185.6, "MP2": 5178.3, "CCSD(T)": 5180.2, "ZBL": 5390.2, "Kr–C": 5041.6, "Molière": 5883.5}, {"distance_Å": 0.45, "r²SCAN": 3648.3, "LDA": 3633.0, "PBE0": 3647.2, "ωB97M-V": 3650.4, "Hartree–Fock": 3666.7, "MP2": 3656.9, "CCSD(T)": 3659.7, "ZBL": 3836.0, "Kr–C": 3565.0, "Molière": 4329.3}, {"distance_Å": 0.5, "r²SCAN": 2668.1, "LDA": 2655.2, "PBE0": 2667.4, "ωB97M-V": 2670.1, "Hartree–Fock": 2685.4, "MP2": 2676.8, "CCSD(T)": 2678.6, "ZBL": 2791.8, "Kr–C": 2575.9, "Molière": 3236.9}, {"distance_Å": 0.6, "r²SCAN": 1530.2, "LDA": 1520.2, "PBE0": 1530.3, "ωB97M-V": 1532.9, "Hartree–Fock": 1546.7, "MP2": 1539.2, "CCSD(T)": 1540.7, "ZBL": 1558.4, "Kr–C": 1416.4, "Molière": 1871.6}, {"distance_Å": 0.7, "r²SCAN": 913.5, "LDA": 905.4, "PBE0": 913.4, "ωB97M-V": 915.5, "Hartree–Fock": 927.2, "MP2": 920.9, "CCSD(T)": 922.0, "ZBL": 916.8, "Kr–C": 821.1, "Molière": 1116.5}, {"distance_Å": 0.8, "r²SCAN": 549.1, "LDA": 542.4, "PBE0": 549.4, "ωB97M-V": 550.7, "Hartree–Fock": 561.2, "MP2": 555.6, "CCSD(T)": 556.5, "ZBL": 560.9, "Kr–C": 494.8, "Molière": 680.6}, {"distance_Å": 0.9, "r²SCAN": 344.1, "LDA": 338.9, "PBE0": 344.7, "ωB97M-V": 345.6, "Hartree–Fock": 355.0, "MP2": 349.0, "CCSD(T)": 350.3, "ZBL": 353.8, "Kr–C": 306.8, "Molière": 421.6}, {"distance_Å": 1.0, "r²SCAN": 225.6, "LDA": 221.3, "PBE0": 226.2, "ωB97M-V": 226.9, "Hartree–Fock": 235.2, "MP2": 229.4, "CCSD(T)": 230.4, "ZBL": 229.0, "Kr–C": 194.3, "Molière": 264.5}, {"distance_Å": 1.1, "r²SCAN": 151.9, "LDA": 148.0, "PBE0": 152.4, "ωB97M-V": 153.0, "Hartree–Fock": 160.2, "MP2": 154.8, "CCSD(T)": 156.0, "ZBL": 151.5, "Kr–C": 125.0, "Molière": 167.6}, {"distance_Å": 1.2, "r²SCAN": 102.8, "LDA": 99.41, "PBE0": 103.2, "ωB97M-V": 103.9, "Hartree–Fock": 110.1, "MP2": 105.1, "CCSD(T)": 106.2, "ZBL": 102.2, "Kr–C": 81.4, "Molière": 107.1}, {"distance_Å": 1.3, "r²SCAN": 69.2, "LDA": 66.3, "PBE0": 69.56, "ωB97M-V": 70.28, "Hartree–Fock": 75.67, "MP2": 70.94, "CCSD(T)": 72.03, "ZBL": 70.23, "Kr–C": 53.52, "Molière": 68.9}, {"distance_Å": 1.4, "r²SCAN": 46.17, "LDA": 43.71, "PBE0": 46.5, "ωB97M-V": 47.16, "Hartree–Fock": 51.9, "MP2": 47.49, "CCSD(T)": 48.54, "ZBL": 49.05, "Kr–C": 35.46, "Molière": 44.59}, {"distance_Å": 1.5, "r²SCAN": 30.23, "LDA": 27.82, "PBE0": 30.39, "ωB97M-V": 30.68, "Hartree–Fock": 35.23, "MP2": 31.1, "CCSD(T)": 31.9, "ZBL": 34.77, "Kr–C": 23.64, "Molière": 29.01}, {"distance_Å": 1.6, "r²SCAN": 18.89, "LDA": 16.54, "PBE0": 18.89, "ωB97M-V": 19.07, "Hartree–Fock": 23.3, "MP2": 19.29, "CCSD(T)": 20.01, "ZBL": 24.98, "Kr–C": 15.84, "Molière": 18.96}, {"distance_Å": 1.8, "r²SCAN": 5.173, "LDA": 3.305, "PBE0": 5.129, "ωB97M-V": 5.378, "Hartree–Fock": 8.755, "MP2": 5.351, "CCSD(T)": 6.021, "ZBL": 13.37, "Kr–C": 7.203, "Molière": 8.188}, {"distance_Å": 2.0, "r²SCAN": -1.407, "LDA": -2.942, "PBE0": -1.435, "ωB97M-V": -1.157, "Hartree–Fock": 1.618, "MP2": -1.343, "CCSD(T)": -0.741, "ZBL": 7.44, "Kr–C": 3.319, "Molière": 3.58}, {"distance_Å": 2.2, "r²SCAN": -4.321, "LDA": -5.641, "PBE0": -4.336, "ωB97M-V": -4.063, "Hartree–Fock": -1.712, "MP2": -4.332, "CCSD(T)": -3.817, "ZBL": 4.269, "Kr–C": 1.545, "Molière": 1.581}], "closest_approach": {"about": "The turning point of a head-on collision with that energy in the centre-of-mass frame, by interpolating each method's energies.", "values": [{"energy_eV": 1, "distance_Å": {"r²SCAN": 1.907, "LDA": 1.857, "PBE0": 1.906, "ωB97M-V": 1.915, "Hartree–Fock": 2.027, "MP2": 1.911, "CCSD(T)": 1.932, "ZBL": 2.761, "Kr–C": 2.315, "Molière": 2.313}, "formulas'_errors_in_%_of_r²SCAN's_distance": {"ZBL": 44.8, "Kr–C": 21.4, "Molière": 21.3}, "of_the_methods_but_Hartree–Fock": {"spread_in_%_of_r²SCAN's_distance": 3.9, "against_ZBL": "all stop the atoms closer together"}}, {"energy_eV": 3, "distance_Å": {"r²SCAN": 1.851, "LDA": 1.807, "PBE0": 1.85, "ωB97M-V": 1.857, "Hartree–Fock": 1.948, "MP2": 1.854, "CCSD(T)": 1.871, "ZBL": 2.332, "Kr–C": 2.026, "Molière": 2.043}, "formulas'_errors_in_%_of_r²SCAN's_distance": {"ZBL": 26.0, "Kr–C": 9.5, "Molière": 10.4}, "of_the_methods_but_Hartree–Fock": {"spread_in_%_of_r²SCAN's_distance": 3.5, "against_ZBL": "all stop the atoms closer together"}}, {"energy_eV": 10, "distance_Å": {"r²SCAN": 1.712, "LDA": 1.68, "PBE0": 1.711, "ωB97M-V": 1.715, "Hartree–Fock": 1.776, "MP2": 1.716, "CCSD(T)": 1.727, "ZBL": 1.898, "Kr–C": 1.716, "Molière": 1.752}, "formulas'_errors_in_%_of_r²SCAN's_distance": {"ZBL": 10.8, "Kr–C": 0.3, "Molière": 2.3}, "of_the_methods_but_Hartree–Fock": {"spread_in_%_of_r²SCAN's_distance": 2.7, "against_ZBL": "all stop the atoms closer together"}}, {"energy_eV": 30, "distance_Å": {"r²SCAN": 1.502, "LDA": 1.484, "PBE0": 1.503, "ωB97M-V": 1.505, "Hartree–Fock": 1.54, "MP2": 1.508, "CCSD(T)": 1.514, "ZBL": 1.544, "Kr–C": 1.441, "Molière": 1.492}, "formulas'_errors_in_%_of_r²SCAN's_distance": {"ZBL": 2.8, "Kr–C": -4.0, "Molière": -0.6}, "of_the_methods_but_Hartree–Fock": {"spread_in_%_of_r²SCAN's_distance": 2.0, "against_ZBL": "all stop the atoms closer together"}}, {"energy_eV": 100, "distance_Å": {"r²SCAN": 1.207, "LDA": 1.199, "PBE0": 1.208, "ωB97M-V": 1.21, "Hartree–Fock": 1.226, "MP2": 1.213, "CCSD(T)": 1.216, "ZBL": 1.206, "Kr–C": 1.152, "Molière": 1.215}, "formulas'_errors_in_%_of_r²SCAN's_distance": {"ZBL": -0.1, "Kr–C": -4.6, "Molière": 0.7}, "of_the_methods_but_Hartree–Fock": {"spread_in_%_of_r²SCAN's_distance": 1.4, "against_ZBL": "they disagree on the sign"}}, {"energy_eV": 300, "distance_Å": {"r²SCAN": 0.932, "LDA": 0.928, "PBE0": 0.932, "ωB97M-V": 0.933, "Hartree–Fock": 0.94, "MP2": 0.935, "CCSD(T)": 0.936, "ZBL": 0.937, "Kr–C": 0.905, "Molière": 0.973}, "formulas'_errors_in_%_of_r²SCAN's_distance": {"ZBL": 0.6, "Kr–C": -2.9, "Molière": 4.4}, "of_the_methods_but_Hartree–Fock": {"spread_in_%_of_r²SCAN's_distance": 0.9, "against_ZBL": "all stop the atoms closer together"}}, {"energy_eV": 1000, "distance_Å": {"r²SCAN": 0.682, "LDA": 0.681, "PBE0": 0.682, "ωB97M-V": 0.683, "Hartree–Fock": 0.685, "MP2": 0.684, "CCSD(T)": 0.684, "ZBL": 0.683, "Kr–C": 0.663, "Molière": 0.722}, "formulas'_errors_in_%_of_r²SCAN's_distance": {"ZBL": 0.1, "Kr–C": -2.8, "Molière": 5.8}, "of_the_methods_but_Hartree–Fock": {"spread_in_%_of_r²SCAN's_distance": 0.5, "against_ZBL": "they disagree on the sign"}}, {"energy_eV": 3000, "distance_Å": {"r²SCAN": 0.4807, "LDA": 0.48, "PBE0": 0.4807, "ωB97M-V": 0.4808, "Hartree–Fock": 0.4817, "MP2": 0.4812, "CCSD(T)": 0.4813, "ZBL": 0.4884, "Kr–C": 0.4762, "Molière": 0.513}, "formulas'_errors_in_%_of_r²SCAN's_distance": {"ZBL": 1.6, "Kr–C": -1.0, "Molière": 6.8}, "of_the_methods_but_Hartree–Fock": {"spread_in_%_of_r²SCAN's_distance": 0.3, "against_ZBL": "all stop the atoms closer together"}}]}, "momentum_transfer_cross_section": {"about": "The classical scattering integral of 1 − cos θ over the impact area, at that energy in the centre-of-mass frame, by our own quadrature. A calculated curve counts only where it's positive, so the pair's attraction is left out. The nuclear stopping is the energy that the moving atom loses to one at rest, integrated over the impact area, and so is that area times half its loss in a head-on collision. It's for the elements' mean masses, and leaves out electronic stopping.", "values": [{"energy_eV": 100, "area_Å²": {"r²SCAN": 5.35, "LDA": 5.27, "PBE0": 5.36, "ωB97M-V": 5.38, "Hartree–Fock": 5.54, "MP2": 5.4, "CCSD(T)": 5.43, "ZBL": 5.29, "Kr–C": 4.78, "Molière": 5.25}, "formulas'_errors_in_%_of_r²SCAN's_area": {"ZBL": -1.0, "Kr–C": -10.7, "Molière": -1.9}, "nuclear_stopping": {"Se on La": {"energy_in_the_laboratory_eV": 157, "eV_Å²": {"r²SCAN": 388.0, "ZBL": 384.0}}, "La on Se": {"energy_in_the_laboratory_eV": 276, "eV_Å²": {"r²SCAN": 682.0, "ZBL": 675.0}}}}, {"energy_eV": 300, "area_Å²": {"r²SCAN": 3.3, "LDA": 3.27, "PBE0": 3.3, "ωB97M-V": 3.31, "Hartree–Fock": 3.37, "MP2": 3.33, "CCSD(T)": 3.34, "ZBL": 3.27, "Kr–C": 3.03, "Molière": 3.46}, "formulas'_errors_in_%_of_r²SCAN's_area": {"ZBL": -1.0, "Kr–C": -8.0, "Molière": 4.8}, "nuclear_stopping": {"Se on La": {"energy_in_the_laboratory_eV": 471, "eV_Å²": {"r²SCAN": 718.0, "ZBL": 711.0}}, "La on Se": {"energy_in_the_laboratory_eV": 828, "eV_Å²": {"r²SCAN": 1260.0, "ZBL": 1250.0}}}}, {"energy_eV": 1000, "area_Å²": {"r²SCAN": 1.79, "LDA": 1.78, "PBE0": 1.79, "ωB97M-V": 1.79, "Hartree–Fock": 1.81, "MP2": 1.8, "CCSD(T)": 1.8, "ZBL": 1.8, "Kr–C": 1.69, "Molière": 1.99}, "formulas'_errors_in_%_of_r²SCAN's_area": {"ZBL": 0.4, "Kr–C": -5.6, "Molière": 11.3}, "nuclear_stopping": {"Se on La": {"energy_in_the_laboratory_eV": 1569, "eV_Å²": {"r²SCAN": 1300.0, "ZBL": 1300.0}}, "La on Se": {"energy_in_the_laboratory_eV": 2759, "eV_Å²": {"r²SCAN": 2280.0, "ZBL": 2290.0}}}}, {"energy_eV": 3000, "area_Å²": {"r²SCAN": 0.942, "LDA": 0.938, "PBE0": 0.942, "ωB97M-V": 0.942, "Hartree–Fock": 0.947, "MP2": 0.945, "CCSD(T)": 0.945, "ZBL": 0.957, "Kr–C": 0.907, "Molière": 1.07}, "formulas'_errors_in_%_of_r²SCAN's_area": {"ZBL": 1.6, "Kr–C": -3.7, "Molière": 13.8}, "nuclear_stopping": {"Se on La": {"energy_in_the_laboratory_eV": 4706, "eV_Å²": {"r²SCAN": 2050.0, "ZBL": 2080.0}}, "La on Se": {"energy_in_the_laboratory_eV": 8277, "eV_Å²": {"r²SCAN": 3600.0, "ZBL": 3660.0}}}}]}, "electronic_states": {"about": "In r²SCAN. The screening is the energy as a share of the bare nuclei's repulsion. The spin is the excess of electrons with one spin over those with the other, or 2S. Where S² is well over S(S + 1), the determinant mixes several spin states, and its spin needn't be the true ground state's. Other methods' spins are given where their lowest configuration's differs. A dipole is positive if the second atom's end is. The next configuration's energy is over the lowest's, and is given only where one that was run lies within 1 eV. It has to differ in its numbers of σ, π, δ or φ electrons, or of doubly filled orbitals.", "values": [{"distance_Å": 0.3, "screening": 0.119, "electrons": "32 σ, 39 π, 16 δ, 4 φ", "spin": 1, "S²": 0.75, "highest_filled_level_eV": -3.04, "dipole_D": -2.96, "starts_tried": 11}, {"distance_Å": 0.35, "screening": 0.0946, "electrons": "32 σ, 39 π, 16 δ, 4 φ", "spin": 1, "S²": 0.75, "highest_filled_level_eV": -2.38, "dipole_D": -2.58, "next_configuration_eV": 0.92, "starts_tried": 15}, {"distance_Å": 0.4, "screening": 0.0741, "electrons": "34 σ, 37 π, 16 δ, 4 φ", "spin": 1, "S²": 0.75, "highest_filled_level_eV": -2.26, "dipole_D": -1.25, "starts_tried": 10}, {"distance_Å": 0.45, "screening": 0.0588, "electrons": "34 σ, 37 π, 16 δ, 4 φ", "spin": 1, "S²": 0.77, "highest_filled_level_eV": -2.42, "dipole_D": -1.2, "next_configuration_eV": 0.14, "starts_tried": 22}, {"distance_Å": 0.5, "screening": 0.0478, "electrons": "36 σ, 36 π, 16 δ, 3 φ", "spin": 1, "S²": 0.75, "highest_filled_level_eV": -3.96, "dipole_D": 0.74, "next_configuration_eV": 0.29, "starts_tried": 20}, {"distance_Å": 0.6, "screening": 0.0329, "electrons": "36 σ, 38 π, 15 δ, 2 φ", "spin": 5, "S²": 8.77, "highest_filled_level_eV": -3.23, "dipole_D": 0.73, "next_configuration_eV": 0.56, "starts_tried": 32}, {"distance_Å": 0.7, "screening": 0.0229, "electrons": "36 σ, 40 π, 15 δ", "spin": 3, "S²": 3.8, "highest_filled_level_eV": -3.65, "dipole_D": 0.43, "spin_in_other_methods": {"Hartree–Fock": 5}, "next_configuration_eV": 0.43, "starts_tried": 26}, {"distance_Å": 0.8, "screening": 0.0157, "electrons": "36 σ, 40 π, 15 δ", "spin": 1, "S²": 0.86, "highest_filled_level_eV": -2.46, "dipole_D": 1.31, "next_configuration_eV": 0.88, "starts_tried": 17}, {"distance_Å": 0.9, "screening": 0.0111, "electrons": "36 σ, 40 π, 15 δ", "spin": 1, "S²": 0.75, "highest_filled_level_eV": -2.45, "dipole_D": 2.29, "spin_in_other_methods": {"Hartree–Fock": 3}, "next_configuration_eV": 0.84, "starts_tried": 15}, {"distance_Å": 1.0, "screening": 0.00808, "electrons": "36 σ, 40 π, 15 δ", "spin": 1, "S²": 0.75, "highest_filled_level_eV": -2.13, "dipole_D": 2.93, "spin_in_other_methods": {"Hartree–Fock": 3}, "next_configuration_eV": 0.42, "starts_tried": 16}, {"distance_Å": 1.1, "screening": 0.00599, "electrons": "37 σ, 40 π, 14 δ", "spin": 3, "S²": 3.76, "highest_filled_level_eV": -2.73, "dipole_D": 1.45, "spin_in_other_methods": {"LDA": 1, "PBE0": 1, "ωB97M-V": 1, "MP2": 1}, "next_configuration_eV": 0.04, "starts_tried": 17}, {"distance_Å": 1.2, "screening": 0.00442, "electrons": "37 σ, 40 π, 14 δ", "spin": 3, "S²": 3.76, "highest_filled_level_eV": -2.82, "dipole_D": 1.13, "next_configuration_eV": 0.48, "starts_tried": 54}, {"distance_Å": 1.3, "screening": 0.00322, "electrons": "37 σ, 40 π, 14 δ", "spin": 3, "S²": 3.76, "highest_filled_level_eV": -2.95, "dipole_D": 1.71, "next_configuration_eV": 0.94, "starts_tried": 61}, {"distance_Å": 1.4, "screening": 0.00232, "electrons": "37 σ, 40 π, 14 δ", "spin": 3, "S²": 3.76, "highest_filled_level_eV": -2.49, "dipole_D": 2.2, "next_configuration_eV": 0.19, "starts_tried": 53}, {"distance_Å": 1.5, "screening": 0.00162, "electrons": "38 σ, 40 π, 13 δ", "spin": 1, "S²": 1.22, "highest_filled_level_eV": -2.78, "dipole_D": 0.41, "spin_in_other_methods": {"Hartree–Fock": 3}, "next_configuration_eV": 0.12, "starts_tried": 51}, {"distance_Å": 1.6, "screening": 0.00108, "electrons": "39 σ, 40 π, 12 δ", "spin": 1, "S²": 1.01, "highest_filled_level_eV": -2.82, "dipole_D": -0.7, "next_configuration_eV": 0.07, "starts_tried": 49}, {"distance_Å": 1.8, "screening": 0.000334, "electrons": "39 σ, 40 π, 12 δ", "spin": 1, "S²": 0.75, "highest_filled_level_eV": -3.08, "dipole_D": 0.86, "next_configuration_eV": 0.56, "starts_tried": 40}, {"distance_Å": 2.0, "screening": -0.000101, "electrons": "39 σ, 40 π, 12 δ", "spin": 1, "S²": 0.75, "highest_filled_level_eV": -3.27, "dipole_D": 2.59, "next_configuration_eV": 0.67, "starts_tried": 40}, {"distance_Å": 2.2, "screening": -0.000341, "electrons": "39 σ, 40 π, 12 δ", "spin": 1, "S²": 0.75, "highest_filled_level_eV": -3.47, "dipole_D": 4.05, "next_configuration_eV": 0.6, "starts_tried": 40}]}, "convergence_with_the_basis": [{"distance_Å": 0.5, "r²SCAN_eV": {"double_zeta": 2705.5, "triple_zeta": 2668.1, "quadruple_zeta": 2656.3}, "triple_over_quadruple_in_%": 0.4}, {"distance_Å": 0.9, "r²SCAN_eV": {"double_zeta": 348.5, "triple_zeta": 344.1, "quadruple_zeta": 342.5}, "triple_over_quadruple_in_%": 0.5}, {"distance_Å": 1.5, "r²SCAN_eV": {"double_zeta": 30.51, "triple_zeta": 30.23, "quadruple_zeta": 30.04}, "triple_over_quadruple_in_%": 0.7}, {"distance_Å": 1.8, "r²SCAN_eV": {"double_zeta": 5.247, "triple_zeta": 5.173, "quadruple_zeta": 5.114}, "triple_over_quadruple_in_%": 1.2}], "against_VASP": {"about": "How close VASP's PAW files can come. These are other runs than those above: r²SCAN without spin and with Fermi smearing of 0.3 eV, for the pair and its atoms, so that both codes treat spin and occupations alike. The values are free energies. VASP had its PBE-made files, a cubic box of 11 Å and the stated cutoff. Its error is against PySCF with all electrons, and includes those of its frozen cores, its overlapping spheres, its cutoff and its box, and that of PySCF's basis. The box's reached 3.5% in tests with Cs, at 3 eV. VASP's error is given as a percentage only where the all-electron repulsion is over 3 eV. A null is a run that didn't converge or finish, as VASP's may not where its spheres overlap far.", "values": [{"distance_Å": 1.0, "all_electrons_eV": 225.4, "VASP_eV": {"Se and La_s at 400 eV": 134.1, "Se and La at 400 eV": 192.3, "Se_sv_GW and La_GW at 900 eV": 227.7}, "error_in_%": {"Se and La_s at 400 eV": -40.5, "Se and La at 400 eV": -14.7, "Se_sv_GW and La_GW at 900 eV": 1.0}}, {"distance_Å": 1.1, "all_electrons_eV": 151.6, "VASP_eV": {"Se and La_s at 400 eV": 97.22, "Se and La at 400 eV": 139.5, "Se_sv_GW and La_GW at 900 eV": 151.4}, "error_in_%": {"Se and La_s at 400 eV": -35.9, "Se and La at 400 eV": -8.0, "Se_sv_GW and La_GW at 900 eV": -0.1}}, {"distance_Å": 1.2, "all_electrons_eV": 102.8, "VASP_eV": {"Se and La_s at 400 eV": 70.58, "Se and La at 400 eV": 99.22, "Se_sv_GW and La_GW at 900 eV": 101.7}, "error_in_%": {"Se and La_s at 400 eV": -31.3, "Se and La at 400 eV": -3.5, "Se_sv_GW and La_GW at 900 eV": -1.0}}, {"distance_Å": 1.3, "all_electrons_eV": 69.51, "VASP_eV": {"Se and La_s at 400 eV": 51.17, "Se and La at 400 eV": 68.53, "Se_sv_GW and La_GW at 900 eV": 68.67}, "error_in_%": {"Se and La_s at 400 eV": -26.4, "Se and La at 400 eV": -1.4, "Se_sv_GW and La_GW at 900 eV": -1.2}}, {"distance_Å": 1.4, "all_electrons_eV": 46.37, "VASP_eV": {"Se and La_s at 400 eV": 36.85, "Se and La at 400 eV": 45.98, "Se_sv_GW and La_GW at 900 eV": 45.98}, "error_in_%": {"Se and La_s at 400 eV": -20.5, "Se and La at 400 eV": -0.8, "Se_sv_GW and La_GW at 900 eV": -0.9}}, {"distance_Å": 1.5, "all_electrons_eV": 30.02, "VASP_eV": {"Se and La_s at 400 eV": 26.13, "Se and La at 400 eV": 29.97, "Se_sv_GW and La_GW at 900 eV": 29.95}, "error_in_%": {"Se and La_s at 400 eV": -13.0, "Se and La at 400 eV": -0.2, "Se_sv_GW and La_GW at 900 eV": -0.2}}, {"distance_Å": 1.6, "all_electrons_eV": 18.59, "VASP_eV": {"Se and La_s at 400 eV": 17.9, "Se and La at 400 eV": 18.71, "Se_sv_GW and La_GW at 900 eV": 18.6}, "error_in_%": {"Se and La_s at 400 eV": -3.7, "Se and La at 400 eV": 0.7, "Se_sv_GW and La_GW at 900 eV": 0.1}}, {"distance_Å": 1.8, "all_electrons_eV": 5.0, "VASP_eV": {"Se and La_s at 400 eV": 5.988, "Se and La at 400 eV": 5.104, "Se_sv_GW and La_GW at 900 eV": 4.98}, "error_in_%": {"Se and La_s at 400 eV": 19.8, "Se and La at 400 eV": 2.1, "Se_sv_GW and La_GW at 900 eV": -0.4}}, {"distance_Å": 2.0, "all_electrons_eV": -1.536, "VASP_eV": {"Se and La_s at 400 eV": -1.069, "Se and La at 400 eV": -1.523, "Se_sv_GW and La_GW at 900 eV": -1.561}}, {"distance_Å": 2.2, "all_electrons_eV": -4.455, "VASP_eV": {"Se and La_s at 400 eV": -4.324, "Se and La at 400 eV": -4.463, "Se_sv_GW and La_GW at 900 eV": -4.463}}, {"distance_Å": 2.4, "all_electrons_eV": -5.491, "VASP_eV": {"Se and La_s at 400 eV": -5.449, "Se and La at 400 eV": -5.483, "Se_sv_GW and La_GW at 900 eV": -5.48}}]}, "notes_on_the_results": {"doubts": ["At 0.7, 1.5 Å a coupled-cluster amplitude is over 0.25, so one determinant describes the pair poorly, and MP2 and CCSD(T) are less sure there."]}, "run_times": ["a free atom's levels in PySCF, in r²SCAN and then Hartree–Fock, to choose its frozen core, 2 runs (1 atoms): 7 to 38 s each on 16 vCPUs (AMD EPYC).", "all-electron runs of a free atom in PySCF: a search of its configurations in r²SCAN, and then LDA, PBE0, ωB97M-V, Hartree–Fock, MP2 and CCSD(T), 2 runs (1 atoms): 25 to 1,109 s each on 16 vCPUs (AMD EPYC, Intel Xeon).", "all-electron runs of the pair at each distance in PySCF: a search of its configurations in r²SCAN, and then LDA, PBE0, ωB97M-V, Hartree–Fock, MP2 and CCSD(T) (2 atoms): 9,434 s on 32 vCPUs (AMD EPYC).", "a search of the pair's configurations, in all-electron Hartree–Fock in PySCF (2 atoms): 5,302 s on 16 vCPUs (AMD EPYC).", "all-electron runs of a free atom in PySCF, from each high-spin filling of its s and d orbitals: r²SCAN, LDA, PBE0, ωB97M-V, Hartree–Fock, MP2 and CCSD(T) (1 atoms): 570 s on 16 vCPUs (AMD EPYC).", "all-electron r²SCAN single points without spin in PySCF, of the pair and its atoms (2 atoms): 160 s on 16 vCPUs (AMD EPYC)."]}